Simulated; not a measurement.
{"property": "XPS core-level shifts at a defect", "host": "wurtzite AlN", "formula": "AlN", "space_group": "P6_3mc", "defect": "S on a site of N next to a vacancy of N", "symbol": "S_N–v_N(-2)", "charge": -2, "series": ["Core-level shifts of S in wurtzite AlN", "Core-level shifts of the host's atoms around a guest on a site of N next to a vacancy of N in wurtzite AlN"], "method": "Every value is calculated by DFT, and not measured, in the plane-wave PAW program VASP 6.6.1. The cell has 160 sites, on a lattice from r²SCAN in our DFT code, with one mean-value k-point, a cutoff of 410 eV and the PAW files Al_GW, N and S_GW. The start is the lowest state of this charge in an earlier search of many sites, shapes and spins, in r²SCAN and HSE06. Its relaxation is in the meta-GGA r²SCAN, as a closed shell. That state's bonds, charges and core levels are used to choose at most three atoms, within 5.5 Å of the defect. On that structure, r²SCAN, the screened hybrid HSE06 and the GGA PBEsol give each one's binding energy as the difference of two total energies (ΔSCF), without and with a whole core hole. Its electron leaves the cell, the valence electrons relax, and the atoms and the other core electrons are held. The hole has no spin, and there is no spin–orbit coupling. Such an energy holds a constant of the PAW file, so only its shift is given, from a reference in the same supercell. Our own code aligns each cell with the perfect one by its far atoms' core levels, and takes out the potential of a charged defect's images, as Kumagai and Oba's point charges (Phys. Rev. B 89, 195205) in the crystal's calculated static permittivity. Bader charges are from critic2, with the smooth valence density summed in the whole density's basins, so they can differ from all-electron ones. The warm-ups start from neutral atoms' density, which in a charged cell draws a harmless warning from VASP's mixer (BRMIX).", "definitions": "A positive shift is to a higher binding energy. It's that between two peaks of one sample, with one Fermi level, in the limit of few defects. A defect that moves the Fermi level also moves all the peaks together, which isn't counted. A charged defect's own potential is counted, with no screening by free carriers or by a nearby defect of the other sign. The initial-state part is from the Kohn–Sham core level in the ground state, and the screening part is the rest, which is negative where the electrons screen the hole better than at the reference. The final state is the one that an SCF with a closed shell reached, and there are no satellites, widths or intensities. Few atoms lie beside a dilute defect, so a shift doesn't show that its peak could be seen. A small v is a vacancy.", "lab_check": "This method missed its lab check, whose mark was a mean miss of 25%. On 36 shifts of a host's atom with one or two known bonds changed, r²SCAN's mean miss was 0.63 eV, or 56% of the measured shifts' mean size (59% in HSE06 and 52% in PBEsol). Of the 34 that were measured at 0.3 eV or more, it gave 33 the right sign and 1 almost no shift, but it gave the smaller shift of Si–H in silicon the wrong sign. All are lines of O, C, Si, Ge or As, so no metal's line was checked, and none was measured at a lone defect in a bulk crystal. They are of the same bond at a surface, at an interface or in a film, where its strain, screening and charge differ. Our shift was too large in 13 of the 14 where our defect was charged (mostly O–H), and too small in 15 of the 22 where it was neutral. On 6 shifts between two forms of a guest, mostly in heavily doped or implanted samples, r²SCAN's mean miss was 2.55 eV (89%), with every sign right. Most of that miss is from two shifts in SiO₂ between forms of opposite charge, which it made about 2.5 times too large.", "known_error": "In our tests in r²SCAN, a cell about twice as large moved 35 shifts at 16 charged defects by a mean 0.02 eV (1.5% of their mean size) and at most 0.08, and 12 shifts at 6 neutral ones by a mean 0.04 eV (6%) and at most 0.15, at a deep defect in silicon. A cutoff of 600 eV with harder PAW files for the light elements moved 20 shifts by a mean 0.01 eV (0.7%). Like atoms' core levels in the perfect cells differ by up to 0.04 eV, and mostly by under 0.01, so a shift of under 0.1 eV means little. Searching 61 defects again, with three times the random moves, found a lower state at 7 of their 183 stable charges (4%).", "notes": ["In r²SCAN 1.04 electrons lie in Bader basins with no nucleus, in the vacancy or in bonds, and no atom's charge counts them.", "In our tests on a few gas molecules, the frozen core of this PAW file for S made S 2p shifts about 6% larger than all-electron ΔSCF's in PySCF.", "In our tests on a few gas molecules, the frozen core of this PAW file for Al put two Al 2p shifts a mean 0.15 eV (12%) off all-electron ΔSCF's in PySCF."], "lines": [{"line": "S 2p", "atom": "S1", "which": "the defect's own S", "neighbours_in_r²SCAN": "4 Al at 2.20 to 2.34 Å", "Bader_charge_in_r²SCAN_e": -1.74, "against": "the line of S_N(+1) in the same crystal", "shift_eV": {"r²SCAN": -1.79, "HSE06": -1.78, "PBEsol": -1.71}, "agreement_between_methods": "The three methods agree on the sign. They span 0.08 eV, or 5% of their mean size.", "parts_in_r²SCAN_eV": {"initial_state": -1.54, "screening": -0.25}, "alignment_and_images_included_in_r²SCAN_eV": -1.23, "reference_sites_in_r²SCAN": [{"neighbours": "4 Al at 2.21 to 2.26 Å", "Bader_charge_e": -1.68}]}, {"line": "Al 2p", "atom": "Al2", "which": "the Al whose bonds the defect changes most, or one of several such, which is on or near a site of its own, 1.4 Å from the nearest part of the defect", "neighbours_in_r²SCAN": "2 N at 2.07 to 2.11 Å, 1 S at 2.34 Å and 3 Al at 2.38 to 2.66 Å", "Bader_charge_in_r²SCAN_e": 1.93, "against": "the line of Al in the perfect crystal", "shift_eV": {"r²SCAN": -2.81, "HSE06": -2.73, "PBEsol": -2.54}, "agreement_between_methods": "The three methods agree on the sign. They span 0.27 eV, or 10% of their mean size.", "parts_in_r²SCAN_eV": {"initial_state": -1.97, "screening": -0.84}, "alignment_and_images_included_in_r²SCAN_eV": -0.75, "reference_sites_in_r²SCAN": [{"neighbours": "4 N at 1.89 to 1.90 Å", "Bader_charge_e": 2.4}]}, {"line": "N 1s", "atom": "N12", "which": "of the N at and around the defect, the one with the largest initial-state shift, which is on or near a site of its own, 3.1 Å from the nearest part of the defect", "neighbours_in_r²SCAN": "4 Al at 1.84 to 2.07 Å", "Bader_charge_in_r²SCAN_e": -2.41, "against": "the line of N in the perfect crystal", "shift_eV": {"r²SCAN": -1.84, "HSE06": -1.84, "PBEsol": -1.72}, "agreement_between_methods": "The three methods agree on the sign. They span 0.12 eV, or 7% of their mean size.", "parts_in_r²SCAN_eV": {"initial_state": -1.52, "screening": -0.32}, "alignment_and_images_included_in_r²SCAN_eV": -0.73, "reference_sites_in_r²SCAN": [{"neighbours": "4 Al at 1.89 to 1.90 Å", "Bader_charge_e": -2.4}]}], "structure_in_r²SCAN": {"shape": "One S lies on a 4-fold site of N, with 4 Al at 2.20 to 2.34 Å. A 4-fold site of N is empty, 3.03 Å from the S. Of the host's other atoms, these have drawn together: Al–Al from 3.11 to 2.38 Å.", "largest_force_eV_per_Å": 0.02, "triplet_above_the_closed_shell_at_this_structure_and_k_point_eV": 0.86, "nearest_and_most_shifted_atoms": {"columns": "atom, x, y and z (Å from the defect's middle), Bader charge (e), and initial-state shift (eV; Al 2p, N 1s and S 2p) from its own site in the perfect crystal, or for one of the defect's own atoms from its reference", "rows": ["S1 1.514 0.026 -0.006 -1.74 -1.54", "Al2 -0.609 0.833 0.553 +1.93 -1.97", "Al3 -1.426 -1.697 0.648 +1.25 -1.50", "Al4 -1.441 0.047 -1.798 +1.21 -1.55", "Al5 -2.983 0.998 0.703 +2.08 -1.64", "Al6 3.364 0.996 0.685 +2.37 -0.41", "Al7 1.581 -2.061 0.688 +2.37 -0.56", "Al8 1.593 -0.017 -2.232 +2.38 -0.56", "Al9 -1.558 -0.026 2.921 +2.38 -1.10", "N10 -4.533 0.013 0.021 -2.40 -0.63", "N11 -3.021 -2.691 0.019 -2.41 -0.80", "N12 0.046 2.719 0.018 -2.41 -1.52", "Al13 1.566 -0.022 3.070 +2.40 -0.74", "N14 0.047 0.887 2.562 -2.40 -1.49", "N15 -1.500 -1.810 -2.523 -2.42 -0.99", "N16 -3.067 0.869 -2.527 -2.42 -1.06", "N17 -3.199 0.932 2.648 -2.43 -1.39", "N18 -3.195 2.797 0.011 -2.43 -1.46"]}, "references": {"S_N(+1)": "One S lies on a 4-fold site of N, with 4 Al at 2.21 to 2.26 Å."}, "primitive_cell_Å": ["3.1071 0.0000 0.0000", "-1.5536 2.6908 0.0000", "0.0000 0.0000 4.9789"], "supercell_matrix": [[-4, 0, 0], [1, -2, 2], [2, 5, 0]], "nearest_image_Å": 12.4}, "run_times": ["r²SCAN relaxation in VASP, with core levels and a triplet's single point, 2 runs (159 to 160 atoms): 326 to 490 s each on 16 vCPUs (Intel Xeon).", "r²SCAN relaxation of the perfect cell in VASP, with core levels (160 atoms): 205 s on 16 vCPUs (AMD EPYC).", "r²SCAN single point in VASP, and its Bader charges in critic2, 3 runs (159 to 160 atoms): 215 to 250 s each on 16 vCPUs (AMD EPYC).", "r²SCAN single points without a core hole and with each, in VASP, from a semilocal warm-up, 4 runs (159 to 160 atoms): 252 to 767 s each on 16 vCPUs (AMD EPYC).", "HSE06 single point without a core hole, in VASP, from a semilocal warm-up, 3 runs (159 to 160 atoms): 437 to 627 s each on 16 vCPUs (AMD EPYC, Intel Xeon).", "HSE06 single point with a core hole, in VASP, from a semilocal warm-up, 6 runs (159 to 160 atoms): 383 to 677 s each on 16 vCPUs (AMD EPYC, Intel Xeon).", "PBEsol single points without a core hole and with each, in VASP, from a semilocal warm-up, 4 runs (159 to 160 atoms): 89 to 264 s each on 16 vCPUs (AMD EPYC, Intel Xeon).", "PBEsol single point without a core hole, in VASP, from a semilocal warm-up (160 atoms): 59 s on 16 vCPUs (Intel Xeon)."]}